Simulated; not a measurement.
{"formula": "Sr3Al2Sn2", "space_group": "Immm", "property": "vacancy", "of": {"defect": "Sn vacancy", "ends_as": "Al on Sn's site, 4.7 Å from a vacancy of Al", "charge": 0}, "method": {"name": "r²SCAN supercell, relaxed in a fixed cell", "program": "dft", "known_error": "In 25 pure metals the vacancy's energy was 0.3 eV from the measured one on average and up to 1.1 eV off; no alloy or metallic compound was checked, and of magnetic compounds only two oxides, whose O vacancies were 0.3 and 0.9 eV too high."}, "notes": ["It is in a supercell of 56 atoms that repeats every 10.0 Å.", "Its cell was run without spin, so no moment was looked for.", "In the compound the chemical potential of Sn is at most its element's, and wherever it is lower, the vacancy costs less by as much.", "The values leave out spin–orbit coupling."], "values": {"formation_energy_with_its_atom_put_in_its_element_eV": 2.53, "the_same_with_no_atom_moved_eV": 3.07, "element_as": "grey Sn (space group Fd-3m)", "change_of_net_moment_muB": null}, "structure": {"cell": {"a": 4.492, "b": 4.989, "c": 19.94}, "sites": [["Sr", "2a", 0, 0, 0], ["Sr", "4j", 0.5, 0, 0.1824], ["Al", "4i", 0, 0, 0.4367], ["Sn", "4j", 0.5, 0, 0.3592]], "relaxed_in": "r²SCAN", "starting_structure": "a measured one from the Crystallography Open Database"}, "ground_state": {"method": "r²SCAN", "program": "dft", "energy_above_hull_meV_per_atom": 0, "magnetic_order": "none"}, "notes_on_the_results": {"notes": ["Relaxing moves the nearest atoms: 2 Al by 0.04 Å inwards. One Al atom moves into the empty site and leaves its own, so the defect is an antisite, 4.7 Å from a vacancy of Al. The distances that shorten by 0.4 Å or more, to under 3.6 Å, are 1 Al–Al from 5.15 to 2.59 Å, 2 Al–Sr from 7.10 to 3.47 Å and 2 Al–Sr from 5.50 to 3.47 Å.", "A learned potential (PET-OMat) gave DFT its first guess, and found no other low minimum by pushing the atoms around this vacancy. The potential also relaxed nearby atoms of other elements into the empty site. Only its lowest result was a further starting structure for DFT, with one Al moved in from 4.6 Å away, though the nearest Al lies at 2.7 Å. That led to the lowest form. A form with the site still empty could persist behind a barrier, which wasn't calculated. Such a search can miss a still lower form. Also relaxed: the same site from its first guess, 0.44 eV higher (its largest move is Al's 0.16 Å)."]}, "run_times": {"this_property": ["The learned potential PET-OMat, relaxations of a supercell with a vacancy (55 atoms, 1 defect position): 28 s on 16 vCPUs (Intel Xeon).", "r²SCAN relaxation in a fixed cell (55 atoms, 12 k-points, 4 steps): 34 s on 16 vCPUs (AMD EPYC).", "r²SCAN single point, 3 runs: from 25 s (7 atoms, 864 k-points) to 1.7 min (55 atoms, 108 k-points) on 16 vCPUs (AMD EPYC), summing to 2.6 min.", "r²SCAN single point (7 atoms, 96 k-points): 12 s on 4 vCPUs (AMD EPYC).", "r²SCAN relaxation in a fixed cell, 2 runs (12 k-points, 4 steps): 53 s (55 atoms) and 59 s (56 atoms) on 16 vCPUs (Intel Xeon).", "r²SCAN single point (55 atoms, 108 k-points): 4.0 min on 16 vCPUs (Intel Xeon).", "Together these used 2.5 vCPU-hours.", "Its runs, timed or not, include those on the perfect crystal, but not any shared ones behind its element's energy.", "Besides those, the learned potential PET-OMat, relaxations with an atom of another element moved into the empty site: 11 min on 16 vCPUs (AMD EPYC), for 64 vacancies at once."]}}